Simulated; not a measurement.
{"formula": "Cs3SnCl6", "space_group": "P2_1/c", "property": "orbital make-up of the electronic states", "method": {"name": "r²SCAN+rVV10, with Löwdin's projections of the states", "program": "our DFT code", "known_error": "In our tests on 61 crystals, our DFT code and VASP agreed within 0.05 eV on a centre and 1 point on a share nine times in ten, but another choice of orbitals often changes a share by 10 to 60% of itself, and typically moves a centre by 0.1 eV, or by 0.3 for an early metal's d and 0.7 for a metal's p."}, "notes": ["Our DFT code projects the states on free atoms' orbitals, made orthogonal by Löwdin's method, and our own script averages over energy, so counts and shares are approximate.", "A shell's centre is the mean energy of the middle 80% of its filled states, over all its element's atoms, and its marks are the means around their 10% and 90% points. Its count includes its share of the bonds, so a formally empty shell has one too.", "Energies are from the valence-band top, and states are counted down to −17 eV. A shell may have gaps between its marks, so its centre is a mean and needn't be a level. Weight in a distant band can pull a mark far out, and the centre too.", "The shares of the highest filled and the lowest empty state are means over any states that are degenerate with them. Those within 0.3 eV can differ, since a flatter band nearby can outweigh that state.", "The rest of the states lies in shells that aren't named, such as most elements' outer s, or in no orbital, as between the atoms. Most metals' empty p shells aren't projected on, so their neighbours' counts and shares take in part of that weight.", "The empty d shell of Cs isn't projected on, so the other atoms' shares take in part of that weight.", "These states are calculated without spin–orbit coupling, which would split Cs 5p and Sn 5p.", "The remaining notes are on the crystal's structure and ground state.", "r²SCAN+rVV10 can choose the wrong magnetic order, or give one to a crystal that really has none."], "caution": "The crystal's structure or ground state is in some doubt; see the notes after the results.", "values": {"filled_shells": {"Cs 5p": {"electrons_per_atom": 6.0, "centre_eV": -8.25, "lower_mark_eV": -8.5, "upper_mark_eV": -7.9}, "Sn 5s": {"electrons_per_atom": 1.5, "centre_eV": -6.13, "lower_mark_eV": -12.4, "upper_mark_eV": 0.0}, "Sn 5p": {"electrons_per_atom": 1.6, "centre_eV": null, "lower_mark_eV": null, "upper_mark_eV": -4.5}, "Cl 3p": {"electrons_per_atom": 5.6, "centre_eV": -3.2, "lower_mark_eV": -4.9, "upper_mark_eV": -2.6}}, "shares_within_0.3_eV_of_the_valence_band_top_percent": {"Cl 3p": 54, "Sn 5s": 39, "the rest": 7}, "shares_within_0.3_eV_of_the_conduction_band_bottom_percent": {"Cl 3p": 52, "Sn 5s": 40, "the rest": 8}, "shares_of_the_highest_filled_state_percent": {"Cl 3p": 55, "Sn 5s": 39, "the rest": 6}, "shares_of_the_lowest_empty_state_percent": {"Cl 3p": 50, "Sn 5s": 39, "the rest": 11}}, "structure": {"cell": {"a": 7.616, "b": 8.48, "c": 13.768, "beta": 124.53}, "sites": [["Cs", "2a", 0, 0, 0], ["Cs", "4e", 0.2858, 0.0798, 0.7526], ["Sn", "2d", 0.5, 0, 0.5], ["Cl", "4e", 0.1802, 0.0352, 0.2808], ["Cl", "4e", 0.2535, 0.6574, 0.0417], ["Cl", "4e", 0.4051, 0.2315, 0.0559]], "relaxed_in": "r²SCAN+rVV10", "starting_structure": "a calculated one from the Alexandria database"}, "ground_state": {"method": "r²SCAN+rVV10", "program": "our DFT code", "energy_above_hull_meV_per_atom": 99, "magnetic_order": "antiferromagnetic"}, "notes_on_the_results": {"notes": ["Part of Sn 5p lies far down, among the s bands, which pull its lower mark down to −15.6 eV, and can pull its centre too, which comes out at −7.26 eV, so neither is given as a value.", "The highest energy at which Cs 5p holds most of the states is −8.09 eV, and the next band begins 0.45 eV above that.", "The remaining notes are on the crystal's structure and ground state.", "In r²SCAN+rVV10, a gap as narrow as this crystal's is often half the real one, or less.", "By the formula's charges, its Sn has a partly filled s shell, so in the real crystal those ions may split into two valences, and have no moments. In our tests the lowest forms of BaBiO₃, SrBiO₃ and BiO₂ had two Bi sites and no moments."]}, "run_times": {"this_property": ["Our DFT code, r²SCAN+rVV10 single point with density of states (40 atoms, 36 k-points, 175-point k-mesh for the density of states, spin-polarised): 5.9 min on 16 vCPUs (Intel Xeon)."]}}